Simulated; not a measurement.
{"formula": "Y3Zr3IrTe2", "space_group": "P-62m", "property": "plasma frequency and Fermi velocity", "method": {"name": "r²SCAN", "program": "The DFT code and BoltzTraP2 26.3.1", "known_error": "In our tests on 28 metals, its plasma frequencies missed the measured ones by 13% in the median and were mostly too high, most of all in the magnets Fe and FeSn, at 1.7 and 2.6 times the measured."}, "notes": ["BoltzTraP2 interpolated the bands from 90 irreducible k-points. The sums over the Fermi surface are at 300 K, without spin–orbit coupling. The plasma frequency is Drude's, unscreened. All electrons are taken to have one mean free path λ, which isn't calculated. Correlations that make electrons heavier are left out."], "structure": {"cell": {"a": 8.09, "c": 3.886}, "sites": [["Y", "3f", 0.3991, 0, 0], ["Zr", "3g", 0.7649, 0, 0.5], ["Ir", "1a", 0, 0, 0], ["Te", "2d", "1/3", "2/3", 0.5]], "relaxed_in": "r²SCAN", "starting_structure": "a calculated one from the Open Quantum Materials Database"}, "values": {"plasma_frequency_eV": 2.78, "rms_fermi_velocity_1e5_m_per_s": 3.13, "resistivity_times_mean_free_path_1e-16_ohm_m2": 20.4, "lowest_plasma_frequency_eV": 1.63, "highest_plasma_frequency_eV": 4.22, "resistivity_times_mean_free_path_along_best_axis_1e-16_ohm_m2": 8.99, "resistivity_times_mean_free_path_along_worst_axis_1e-16_ohm_m2": 56.1}, "ground_state": {"method": "r²SCAN", "program": "dft", "energy_above_hull_meV_per_atom": 70, "magnetic_order": "none"}, "notes_on_the_results": {"notes": ["The plasma frequency is 1.63 eV in the ab plane and 4.22 along c, with a root mean square of 2.78. On their own k-mesh, these sums have 0.74 states per eV and atom at the Fermi level.", "The resistivity times λ is 56.1 × 10⁻¹⁶ Ω m² in the ab plane and 8.99 along c, with a harmonic mean of 20.4."]}, "run_times": {"this_property": ["r²SCAN single point with band energies, 2 runs (9 atoms, 250 k-points): 23 s (bands at 49 k-points) and 31 s (bands at 90 k-points) on 4 vCPUs (AMD EPYC).", "r²SCAN single point with band energies (9 atoms, 250 k-points, bands at 320 k-points): 27 s on 16 vCPUs (AMD EPYC).", "BoltzTraP2, band interpolation and Boltzmann transport, 2 runs (9 atoms, 7 bands): 4 s (49 irreducible k-points) and 4 s (90 irreducible k-points) on 4 vCPUs (AMD EPYC).", "Together these used 11 vCPU-minutes."]}}